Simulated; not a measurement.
{"formula": "NH4Sm(C2O4)(SO4)·H2O", "space_group": "P2_1/c", "property": "effective masses", "method": {"name": "r²SCAN+rVV10 without spin–orbit coupling or phonons, as the bare bands' conductivity masses, averaged over each edge's carriers at 300 K", "program": "Our DFT code and BoltzTraP2 26.3.1"}, "notes": ["A carrier's mass is the harmonic mean over directions.", "The distance to the next band is the least at one k-point, among the states within 0.1 eV of the edge.", "A density-of-states mass gives the effective density of states at 300 K, and can lie under the conductivity mass where a band isn't parabolic.", "Real 4f levels, which are left out, can lie within the gap, and then take the place of a band edge.", "The remaining notes are on the crystal's structure and ground state.", "Sm is calculated as trivalent, with its 4f electrons held in the core, so their moment and levels are left out. Its PAW file is pslibrary's, regenerated with an added f projector that was set by agreement with VASP.", "Sm's empty 4f level may really lie below the conduction band, and narrow the gap.", "The gap in r²SCAN+rVV10 is usually too narrow, unless a real 4f level lies inside it."], "caution": "Some of these results are doubtful; see the notes after them.", "structure": {"cell": {"a": 6.602, "b": 8.639, "c": 14.654, "beta": 112.88}, "sites": [["N", "4e", 0.038, 0.1511, 0.3054], ["H", "4e", 0.0337, 0.5915, 0.2592], ["H", "4e", 0.1497, 0.0801, 0.3565], ["H", "4e", 0.0364, 0.0323, 0.9208], ["H", "4e", 0.0825, 0.6823, 0.1691], ["H", "4e", 0.1152, 0.2455, 0.291], ["H", "4e", 0.2708, 0.0286, 0.9195], ["Sm", "4e", 0.3297, 0.2442, 0.5861], ["C", "4e", 0.3649, 0.5331, 0.7322], ["C", "4e", 0.4158, 0.0387, 0.7811], ["S", "4e", 0.2667, 0.6671, 0.0276], ["O", "4e", 0.0567, 0.7398, 0.9636], ["O", "4e", 0.1788, 0.084, 0.9476], ["O", "4e", 0.2171, 0.0489, 0.1704], ["O", "4e", 0.2549, 0.0014, 0.5043], ["O", "4e", 0.2704, 0.129, 0.727], ["O", "4e", 0.3071, 0.6893, 0.1328], ["O", "4e", 0.3494, 0.6072, 0.8024], ["O", "4e", 0.3978, 0.5503, 0.3457], ["O", "4e", 0.4475, 0.7394, 1.0072]], "relaxed_in": "r²SCAN+rVV10", "starting_structure": "a calculated one from the Materials Project"}, "values": {"electron_mass_mₑ": 4.1, "electron_masses_by_direction_mₑ": {"along b": 1.9, "at 6° from a": 8.5, "at 6° from the normal to the ab plane": 12}, "electron_density_of_states_mass_mₑ": 4.2, "effective_density_of_conduction_states_at_300_K_per_cm3": 2.2e+20, "conduction_bottom_at": "Γ", "distance_to_the_next_conduction_band_eV": 0.0, "hole_mass_mₑ": 19, "hole_masses_by_direction_mₑ": {"at 8° from a": 9.8, "along b": 26, "at 8° from the normal to the ab plane": 49}, "hole_density_of_states_mass_mₑ": 16, "effective_density_of_valence_states_at_300_K_per_cm3": 1.7e+21, "valence_top_at": "Γ", "distance_to_the_next_valence_band_eV": 0.0}, "ground_state": {"method": "r²SCAN+rVV10", "program": "our DFT code", "energy_above_hull_meV_per_atom": 13, "magnetic_order_without_4f_moments": "none"}, "notes_on_the_results": {"on_the_method": {"known_error": "We have no test on bands as narrow as its electrons' and holes', whose masses depend strongly on the functional, and whose real carriers often hop as small polarons."}}, "run_times": {"this_property": ["Our DFT code, r²SCAN+rVV10 single point with band energies, 5 runs (80 atoms, 18 k-points): from 21 s (bands at 26 k-points) to 3.4 min (bands at 320 k-points) on 16 vCPUs (AMD EPYC), summing to 9.2 min.", "BoltzTraP2, band interpolation and Boltzmann transport (80 atoms, 20 bands, 290 irreducible k-points): 4 s on 4 vCPUs (AMD EPYC).", "Together these used 2.5 vCPU-hours."]}}